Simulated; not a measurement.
{"formula": "HgCd5Br12", "space_group": "C2/m", "property": "orbital make-up of the electronic states", "method": {"name": "r²SCAN+rVV10, with Löwdin's projections of the states", "program": "our DFT code", "known_error": "In our tests on 61 crystals, our DFT code and VASP agreed within 0.05 eV on a centre and 1 point on a share nine times in ten, but another choice of orbitals often changes a share by 10 to 60% of itself, and typically moves a centre by 0.1 eV, or by 0.3 for an early metal's d and 0.7 for a metal's p."}, "notes": ["Our DFT code projects the states on free atoms' orbitals, made orthogonal by Löwdin's method, and our own script averages over energy, so counts and shares are approximate.", "A shell's centre is the mean energy of the middle 80% of its filled states, over all its element's atoms, and its marks are the means around their 10% and 90% points. Its count includes its share of the bonds, so a formally empty shell has one too.", "In our tests against measurement (in arXiv:1505.05245 and arXiv:2007.11150), r²SCAN put the d states of Zn and Cd 1.6 to 3.2 eV too high.", "Energies are from the valence-band top, and states are counted down to −17 eV. A shell may have gaps between its marks, so its centre is a mean and needn't be a level. Weight in a distant band can pull a mark far out, and the centre too.", "The shares of the highest filled and the lowest empty state are means over any states that are degenerate with them. Those within 0.3 eV can differ, since a flatter band nearby can outweigh that state.", "These states are calculated without spin–orbit coupling, which would split Br 4p and Hg 5d.", "The remaining notes are on the crystal's structure and ground state.", "The gap of a halide in r²SCAN+rVV10 is typically 25 to 35% too narrow, by our tests.", "With spin–orbit coupling a gap in r²SCAN+rVV10 is usually too narrow, so it needn't be nearer the real one than the gap without."], "caution": "Some of these results are doubtful; see the notes after them.", "structure": {"cell": {"a": 6.909, "b": 11.968, "c": 12.767, "beta": 100.38}, "sites": [["Hg", "2a", 0, 0, 0], ["Cd", "2d", 0, 0.5, 0.5], ["Cd", "4g", 0, 0.3333, 0], ["Cd", "4h", 0, 0.1665, 0.5], ["Br", "4i", 0.1251, 0, 0.3754], ["Br", "4i", 0.296, 0, 0.8742], ["Br", "8j", 0.1253, 0.3333, 0.3757], ["Br", "8j", 0.211, 0.169, 0.1259]], "relaxed_in": "r²SCAN+rVV10", "starting_structure": "a calculated one from the Alexandria database"}, "values": {"filled_shells": {"Hg 5d": {"electrons_per_atom": 10.0, "centre_eV": -5.39, "lower_mark_eV": -5.6, "upper_mark_eV": -4.2}, "Cd 4d": {"electrons_per_atom": 10.0, "centre_eV": -7.1, "lower_mark_eV": -7.3, "upper_mark_eV": -6.9}, "Br 4p": {"electrons_per_atom": 5.6, "centre_eV": -1.52, "lower_mark_eV": -3.5, "upper_mark_eV": -0.3}}, "shares_within_0.3_eV_of_the_valence_band_top_percent": {"Br 4p": 93, "Hg 5d": 4, "Cd 4d": 2, "the rest": 1}, "shares_within_0.3_eV_of_the_conduction_band_bottom_percent": {"Br 4p": 39, "the rest": 61}, "shares_of_the_highest_filled_state_percent": {"Br 4p": 92, "Hg 5d": 7, "Cd 4d": 1}, "shares_of_the_lowest_empty_state_percent": {"Br 4p": 30, "the rest": 70}}, "ground_state": {"method": "r²SCAN+rVV10", "program": "our DFT code", "energy_above_hull_meV_per_atom": 4, "magnetic_order": "none"}, "notes_on_the_results": {"notes": ["The rest of the states lies in shells that aren't named, such as most elements' outer s, or in no orbital, as between the atoms. At the conduction-band bottom it is so large that the named shells are a poor description. Most metals' empty p shells aren't projected on, so their neighbours' counts and shares take in part of that weight."]}, "run_times": {"this_property": ["Our DFT code, r²SCAN+rVV10 single point with density of states (18 atoms, 75 k-points, 500-point k-mesh for the density of states): 70 s on 16 vCPUs (Intel Xeon)."]}}